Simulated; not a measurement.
{"formula": "Ba2Pd4ZnSn3", "space_group": "P-4m2", "property": "Mössbauer parameters", "of": {"nucleus": "119Sn"}, "method": {"name": "r²SCAN", "program": "dft", "known_error": "In our tests its isomer shifts missed 27 measured ones by 0.12 mm/s on average, and its splittings were typically a quarter off, and too large for tin(II)."}, "notes": ["The parameters are for atoms at rest. Velocities are for the γ ray of 23.87 keV. The splitting has the sign of eQVzz, for the excited level's tabulated quadrupole moment Q of −132 mb (Stone, IAEA, INDC(NDS)-0833, 2021). A site's number counts its element's sites in the structure's order.", "The isomer shift is against CaSnO₃ or SnO₂, from the density at the nucleus by a straight line that is fitted to the measured shifts of 27 sites. How well it ranks similar crystals hasn't been tested.", "Spin–orbit coupling is left out, which can move the gradients at and beside Sn. In our tests it moved some heavy elements' by next to nothing, and Bi's in Bi₂Se₃ by over half."], "values": {"sites": {"Sn1": {"isomer_shift_mm_per_s": 1.93, "quadrupole_splitting_mm_per_s": 0.61, "Vzz_1e21_V_per_m2": -7.4, "asymmetry": 0, "Vzz_axis": "along c"}, "Sn2": {"isomer_shift_mm_per_s": 1.91, "quadrupole_splitting_mm_per_s": -0.03}}, "mean_isomer_shift_mm_per_s": 1.91}, "structure": {"cell": {"a": 4.729, "c": 10.634}, "sites": [["Ba", "2g", 0, 0.5, 0.2516], ["Pd", "1a", 0, 0, 0], ["Pd", "1b", 0.5, 0.5, 0], ["Pd", "2g", 0, 0.5, 0.6203], ["Zn", "1c", 0.5, 0.5, 0.5], ["Sn", "1d", 0, 0, 0.5], ["Sn", "2g", 0, 0.5, 0.879]], "relaxed_in": "r²SCAN", "starting_structure": "a calculated one from the Alexandria database"}, "ground_state": {"method": "r²SCAN", "program": "dft", "energy_above_hull_meV_per_atom": 46, "magnetic_order": "none"}, "notes_on_the_results": {"notes": ["At Sn2, a coarser mesh of k-points changes the quadrupole splitting by 0.01 mm/s.", "So its gradient, in 10²¹ V/m², isn't given as a value: Vzz = +0.33 at right angles to c and η = 0.49.", "By Löwdin's projections, Sn1's valence shell holds 1.42 s and 2.95 p electrons, of which the p orbital along the axis of Vzz holds 0.98 electrons, and the two across it 0.98 each on average; Sn2's valence shell holds 1.40 s and 2.75 p electrons, of which the p orbital along the axis of Vzz holds 0.91 electrons, and the two across it 0.92 each on average. These counts move charge from anions to cations, so they compare only between sites with like neighbours, and to about 0.03 electron. In our tests an imbalance of under 0.2 electron followed the gradient poorly. In a few test crystals an s electron was worth about +3.6 mm/s of shift, and a p electron −0.4."]}, "run_times": {"this_property": ["r²SCAN single point with electric field gradients (10 atoms, 1,620 k-points): 33 s on 16 vCPUs (AMD EPYC).", "r²SCAN single point with electric field gradients (10 atoms, 768 k-points): 68 s on 4 vCPUs (AMD EPYC).", "r²SCAN single point (10 atoms, 384 k-points): 54 s on 4 vCPUs (AMD EPYC).", "Together these used 17 vCPU-minutes."]}}